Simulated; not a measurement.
{"material": "amorphous SiO₂/largely crystalline HfO₂ with an oxide layer of 50% Ba and 50% La", "family": "dipole layers between amorphous silica and largely crystalline hafnia", "design": {"dopant": "Ba", "codopant": "La", "share": 50}, "added_cations_1e14_per_cm2": {"Ba": 3.63, "La": 3.63}, "method": "Learned potentials made this structure. NEP89 quenched the two films, and PET-MAD relaxed them, and then, with every mass set to 25 u, melted the middle of the stack at 5000 K, held it at 3200 K for 4.5 ps, cooled it to 1400 K in 9 ps and then to 100 K, and relaxed it. r²SCAN at 500 eV (PAW, Γ point, dipole correction) then relaxed it for up to 12 steps, towards 0.12 eV/Å. Atoms tagged 0 stayed where the potentials put them, and those tagged 2 moved as one body. The undoped stacks' and crystalline oxides' values were calculated beforehand in the DFT code, with the same PAW files. A threshold shift is the vacuum step of a blank, which is the same stack with a layer of HfO₂, less this stack's.", "check_against_measurements": "This method missed its check: for six elements, differences between mean shifts were 0.32 V off, where 0.25 was allowed and predicting no change gives 0.44. That supports a large change's direction, and not its size. The other quantities are unchecked. No measured shift was compared for Ba.", "limits": "There is no silicon channel, gate metal or fixed charge, and the layer was put at the interface by hand. The potentials have no explicit long-range electrostatics. PET-MAD's energies favour large dipoles more than r²SCAN's do, so it probably exaggerates differences between layers. The slab's free faces can set its gap. The melt's height is fixed by an assumed volume for each oxide, which the added thickness mostly repeats.", "note": "This is one small glass. Its step scatters from glass to glass by 0.6 to 1.2 V, depending on the layer, so only the mean of many is a prediction. A state's shares are as the DFT code divides it among the atoms, and another division would give other shares.", "zero_of_the_shifts": "The blank only adds HfO₂ to HfO₂, which should shift nothing, yet its vacuum step lies 0.26 ± 0.05 V from that of the stack with no layer, for an unknown cause. So the zero of these shifts is unsure by about that much, and those from the blank were mostly more negative than the measured ones.", "threshold_shift_of_all_cells_V": {"mean": -1.017, "standard_error": 0.071, "cells": 128, "mean_from_the_stack_with_no_layer": -0.752}, "r2SCAN": {"vacuum_step_hafnia_less_silica_eV": -0.303, "slab_gap_eV": 3.702, "highest_filled_state_shares": {"O": 0.92, "Si": 0.0, "Hf": 0.05, "La": 0.03, "Ba": 0.0}, "lowest_empty_state_shares": {"O": 0.38, "Si": 0.0, "Hf": 0.62, "La": 0.0, "Ba": 0.0}, "threshold_shift_V": -0.471, "largest_force_left_eV_per_angstrom": 0.101, "dopants": {"Ba": {"effective_coordination_number": 4.84, "oxygen_bond_angstrom": 2.678, "share_of_its_oxygens_on_Si": 0.7, "share_of_its_oxygens_on_Hf": 0.25}, "La": {"effective_coordination_number": 5.32, "oxygen_bond_angstrom": 2.414, "share_of_its_oxygens_on_Si": 0.38, "share_of_its_oxygens_on_Hf": 0.67}}, "Si_O_Si_bridges": 43, "oxygens_on_one_Si": 10, "O_O_bonds": 0}, "structure_from_the_learned_potentials": {"cell_angstrom": [10.5, 10.5, 30.0], "elements": "O O O O O O Si O O O O Si O Si O O O O O O Si Si O O O Si O O Si Si O O Si O O O Si Si O O O Si O Si O Si O O O O O Si Si Si O O Si Si O Si O Si O Si O O O Si O O O Si O O O Hf O O O Hf Hf Hf O O O Hf Hf O O O O O O O O O O O Hf O O Hf O Hf O Hf O O Hf Hf O O Hf O O Hf Hf Hf O O O O O Hf Hf Hf O O O O O O Hf O O O Hf Hf O O Hf Hf O O La La La O La O O O Ba O O Ba O Ba O O O Ba", "tags": "100011010110110101000100011010111101001101001011100110001101101100100010121122221211212212122221111112212112212121122112222121111212211211122212111111111111111111", "positions_angstrom": [[2.011, 8.978, 15.16], [0.661, 9.747, 8.293], [6.392, 0.08, 6.029], [7.056, 6.276, 7.918], [10.022, 0.181, 10.778], [6.511, 4.616, 9.79], [3.548, 4.322, 8.54], [3.486, 7.536, 11.078], [1.014, 5.761, 5.67], [2.781, 8.228, 8.088], [3.094, 9.856, 12.537], [2.032, 4.522, 5.969], [7.447, 1.975, 14.421], [6.52, 9.448, 10.102], [0.21, 8.219, 6.175], [8.655, 2.065, 9.55], [8.786, 9.761, 7.018], [3.48, 5.37, 9.749], [6.623, 9.384, 8.443], [3.448, 2.837, 9.188], [7.683, 5.137, 8.849], [4.096, 8.935, 11.767], [4.848, 4.446, 7.571], [6.923, 8.059, 6.093], [3.56, 4.6, 5.318], [10.22, 6.551, 9.642], [0.013, 8.829, 12.443], [0.083, 6.417, 8.082], [2.115, 9.384, 8.898], [8.781, 2.547, 8.043], [6.839, 7.958, 10.725], [9.787, 6.741, 13.641], [2.636, 6.109, 11.003], [5.273, 8.428, 12.787], [0.452, 0.403, 5.915], [8.674, 4.213, 13.433], [10.4, 6.648, 6.472], [6.131, 1.59, 6.596], [1.611, 9.112, 10.434], [6.552, 6.197, 12.97], [1.228, 3.154, 5.52], [9.57, 5.273, 14.29], [7.602, 1.926, 7.155], [0.953, 1.858, 6.482], [8.875, 5.494, 15.71], [5.069, 4.354, 5.964], [8.89, 5.687, 9.863], [4.951, 9.608, 10.491], [8.68, 1.984, 12.113], [2.431, 1.623, 7.091], [10.278, 2.245, 7.536], [0.072, 9.16, 10.849], [8.692, 1.092, 10.808], [3.51, 1.493, 8.283], [5.62, 2.829, 5.644], [5.017, 1.381, 7.749], [6.658, 7.655, 12.372], [8.665, 2.58, 13.638], [8.871, 6.285, 5.985], [1.029, 3.098, 14.662], [9.731, 8.069, 10.026], [7.275, 6.494, 6.327], [2.166, 2.328, 13.87], [9.404, 8.325, 13.584], [2.263, 4.556, 7.581], [8.531, 4.134, 7.911], [7.402, 0.116, 10.716], [10.399, 9.663, 6.848], [6.222, 5.468, 5.572], [3.064, 0.186, 9.092], [1.067, 6.22, 10.528], [7.186, 9.444, 6.908], [10.151, 2.207, 14.281], [4.133, 10.185, 24.67], [4.102, 9.55, 20.836], [9.446, 7.421, 20.43], [9.37, 2.538, 22.669], [7.63, 7.745, 24.625], [7.635, 10.188, 24.673], [5.881, 3.786, 24.253], [6.137, 9.268, 20.562], [7.632, 1.128, 23.148], [4.906, 2.33, 18.269], [7.619, 0.835, 21.095], [4.131, 2.492, 24.62], [0.199, 2.201, 17.683], [4.136, 6.372, 23.147], [9.382, 0.008, 22.859], [2.615, 4.151, 19.752], [4.13, 4.936, 24.678], [4.57, 7.771, 16.321], [2.376, 2.532, 22.667], [0.636, 4.932, 24.682], [9.378, 7.786, 22.667], [5.884, 0.009, 22.855], [5.945, 10.448, 19.025], [7.757, 4.201, 19.12], [0.215, 4.008, 18.712], [2.242, 2.442, 20.549], [7.756, 6.469, 20.984], [0.598, 1.287, 21.073], [5.885, 9.037, 24.245], [5.878, 2.536, 22.664], [2.041, 9.895, 16.836], [7.631, 4.937, 24.682], [9.441, 0.186, 20.451], [5.038, 5.565, 17.89], [0.626, 2.49, 24.623], [9.38, 3.787, 24.257], [3.979, 7.235, 18.094], [5.884, 5.256, 22.863], [3.987, 1.567, 20.798], [7.632, 6.376, 23.152], [2.766, 9.115, 18.59], [5.577, 7.717, 19.46], [2.386, 9.034, 24.245], [0.636, 6.37, 23.15], [8.996, 4.891, 17.72], [2.356, 6.09, 17.524], [2.392, 7.781, 22.66], [7.625, 2.494, 24.625], [4.14, 7.743, 24.618], [9.384, 5.26, 22.87], [2.36, 8.647, 20.68], [4.132, 1.123, 23.145], [1.386, 5.623, 19.271], [0.609, 6.4, 21.063], [8.21, 9.016, 20.136], [7.517, 6.326, 17.685], [0.641, 7.74, 24.617], [3.627, 0.476, 16.783], [2.384, 5.254, 22.86], [9.383, 9.039, 24.25], [2.921, 6.928, 19.993], [0.349, 9.085, 20.44], [0.634, 10.181, 24.676], [6.494, 5.822, 19.442], [4.075, 0.61, 18.752], [4.67, 4.779, 15.212], [2.38, 0.006, 22.856], [0.631, 1.122, 23.15], [2.382, 3.786, 24.253], [9.596, 9.309, 14.797], [5.885, 7.785, 22.66], [6.312, 2.66, 20.151], [6.283, 6.277, 15.717], [1.304, 0.126, 13.726], [1.416, 3.175, 16.244], [3.695, 3.786, 17.023], [0.543, 0.584, 16.454], [7.888, 8.478, 13.034], [9.43, 0.934, 18.689], [4.837, 7.283, 8.687], [9.09, 3.005, 16.895], [0.602, 4.661, 14.326], [5.442, 4.09, 12.214], [2.956, 5.318, 12.319], [8.042, 0.4, 16.273], [10.03, 6.525, 18.712], [5.378, 4.613, 20.424], [2.06, 1.492, 18.767], [2.668, 6.587, 14.579]]}, "structure_after_r2SCAN": {"cell_angstrom": [10.5, 10.5, 30.0], "elements": "O O O O O O Si O O O O Si O Si O O O O O O Si Si O O O Si O O Si Si O O Si O O O Si Si O O O Si O Si O Si O O O O O Si Si Si O O Si Si O Si O Si O Si O O O Si O O O Si O O O Hf O O O Hf Hf Hf O O O Hf Hf O O O O O O O O O O O Hf O O Hf O Hf O Hf O O Hf Hf O O Hf O O Hf Hf Hf O O O O O Hf Hf Hf O O O O O O Hf O O O Hf Hf O O Hf Hf O O La La La O La O O O Ba O O Ba O Ba O O O Ba", "tags": "100011010110110101000100011010111101001101001011100110001101101100100010121122221211212212122221111112212112212121122112222121111212211211122212111111111111111111", "positions_angstrom": [[2.458, 8.776, 15.206], [0.661, 9.747, 8.293], [6.392, 0.08, 6.029], [7.056, 6.276, 7.918], [9.978, 0.141, 10.712], [6.509, 4.614, 9.778], [3.548, 4.322, 8.54], [3.49, 7.51, 11.092], [1.014, 5.761, 5.67], [2.773, 8.223, 8.113], [3.19, 9.854, 12.511], [2.032, 4.522, 5.969], [7.705, 2.226, 14.54], [6.563, 9.445, 10.118], [0.21, 8.219, 6.175], [8.664, 2.088, 9.563], [8.786, 9.761, 7.018], [3.483, 5.386, 9.72], [6.623, 9.384, 8.443], [3.448, 2.837, 9.188], [7.683, 5.137, 8.849], [4.154, 8.882, 11.771], [4.848, 4.446, 7.571], [6.923, 8.059, 6.093], [3.56, 4.6, 5.318], [10.248, 6.518, 9.659], [0.04, 8.875, 12.472], [0.083, 6.417, 8.082], [2.109, 9.386, 8.917], [8.781, 2.547, 8.043], [6.961, 7.993, 10.774], [9.948, 6.783, 13.763], [2.673, 6.067, 11.016], [5.335, 8.371, 12.777], [0.452, 0.403, 5.915], [9.014, 4.272, 13.315], [10.4, 6.648, 6.472], [6.131, 1.59, 6.596], [1.62, 9.127, 10.453], [6.632, 6.14, 12.953], [1.228, 3.154, 5.52], [9.963, 5.235, 14.23], [7.602, 1.926, 7.155], [0.953, 1.858, 6.482], [9.424, 5.169, 15.729], [5.069, 4.354, 5.964], [8.902, 5.67, 9.858], [4.982, 9.529, 10.467], [8.747, 1.951, 12.157], [2.431, 1.623, 7.091], [10.278, 2.245, 7.536], [0.084, 9.157, 10.873], [8.7, 1.103, 10.819], [3.51, 1.493, 8.283], [5.62, 2.829, 5.644], [5.017, 1.381, 7.749], [6.747, 7.623, 12.414], [8.911, 2.656, 13.634], [8.871, 6.285, 5.985], [1.36, 3.082, 14.535], [9.779, 8.029, 10.066], [7.275, 6.494, 6.327], [2.414, 2.23, 13.717], [9.503, 8.35, 13.661], [2.263, 4.556, 7.581], [8.531, 4.134, 7.911], [7.356, 0.185, 10.724], [10.399, 9.663, 6.848], [6.222, 5.468, 5.572], [3.064, 0.186, 9.092], [1.093, 6.162, 10.548], [7.186, 9.444, 6.908], [10.411, 2.249, 14.232], [4.844, 9.868, 24.665], [4.806, 9.2, 20.99], [10.1, 7.15, 20.468], [10.08, 2.221, 22.664], [8.34, 7.428, 24.62], [8.346, 9.87, 24.668], [6.591, 3.469, 24.248], [6.777, 8.904, 20.591], [8.342, 0.81, 23.143], [5.664, 2.066, 18.148], [8.389, 0.665, 21.08], [4.841, 2.175, 24.615], [0.805, 1.976, 17.606], [4.846, 6.055, 23.142], [10.093, -0.309, 22.854], [3.215, 3.893, 19.765], [4.84, 4.618, 24.673], [5.176, 7.476, 16.295], [3.086, 2.215, 22.662], [1.346, 4.615, 24.678], [10.088, 7.469, 22.662], [6.595, -0.308, 22.85], [6.606, 10.174, 19.094], [8.39, 3.935, 19.189], [0.85, 3.745, 18.654], [2.908, 2.153, 20.515], [8.392, 6.2, 20.978], [1.315, 0.973, 21.044], [6.595, 8.72, 24.24], [6.589, 2.218, 22.66], [2.711, 9.723, 16.829], [8.341, 4.62, 24.677], [10.139, -0.088, 20.408], [5.614, 5.265, 17.878], [1.336, 2.173, 24.618], [10.09, 3.47, 24.252], [4.592, 6.96, 18.077], [6.594, 4.939, 22.858], [4.65, 1.267, 20.694], [8.343, 6.058, 23.148], [3.467, 8.941, 18.614], [6.2, 7.428, 19.436], [3.097, 8.717, 24.24], [1.347, 6.052, 23.145], [9.583, 4.626, 17.739], [2.955, 5.844, 17.511], [3.102, 7.464, 22.656], [8.335, 2.177, 24.62], [4.85, 7.426, 24.613], [10.094, 4.943, 22.865], [3.041, 8.384, 20.696], [4.843, 0.806, 23.14], [1.995, 5.362, 19.262], [1.267, 6.092, 21.065], [8.868, 8.759, 20.226], [8.079, 6.005, 17.684], [1.351, 7.423, 24.612], [4.37, 0.184, 16.699], [3.094, 4.937, 22.855], [10.094, 8.722, 24.245], [3.54, 6.682, 19.954], [1.021, 8.791, 20.466], [1.344, 9.864, 24.671], [7.102, 5.527, 19.458], [4.794, 0.386, 18.672], [5.052, 4.51, 15.176], [3.091, -0.311, 22.852], [1.342, 0.805, 23.145], [3.092, 3.469, 24.248], [9.738, 9.36, 14.852], [6.596, 7.468, 22.656], [6.952, 2.377, 20.19], [6.796, 5.875, 15.701], [1.492, 0.03, 13.865], [1.798, 3.175, 16.107], [4.196, 3.514, 17.014], [1.344, 0.513, 16.269], [7.962, 8.414, 13.154], [10.218, 0.55, 18.598], [4.84, 7.298, 8.714], [9.586, 2.691, 16.992], [0.994, 4.654, 14.13], [5.5, 3.98, 12.23], [3.088, 5.248, 12.286], [8.196, 0.551, 16.39], [10.62, 6.24, 18.738], [5.97, 4.338, 20.444], [2.763, 1.332, 18.638], [3.182, 6.425, 14.634]]}, "run_times": ["melt and quench of 2 cells with the learned potential PET-MAD, 64 runs (162 atoms): 1,986 to 5,332 s each on 4 vCPUs (AMD EPYC, Intel Xeon).", "r²SCAN relaxation, 128 runs (162 atoms): 138 to 1,000 s each on 16 vCPUs (AMD EPYC, Intel Xeon).", "HSE06 single point, 4 runs (162 atoms): 457 to 751 s each on 16 vCPUs (AMD EPYC)."]}